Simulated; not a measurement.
{"formula": "CrRh3As4", "space_group": "Pm", "property": "magnetic moments under pressure", "method": {"name": "r²SCAN, from cells of slightly less and more volume with the shape and atoms relaxed, at 0 K", "program": "dft", "known_error": "In our tests of r²SCAN on three strongly magnetic metals, the net moment's fall with pressure was within 12% of the measured one in two of them, but three times too small in YFe₂, and in 29 crystals whose d ln m/d ln V was 1 or more, another meta-GGA found no magnetic order in half, and typically differed by a factor of two in the rest."}, "notes": ["The remaining notes are on the crystal's structure and ground state.", "r²SCAN puts the magnetic metals Cr, Fe and Co too low in energy beside many of their compounds, so one that has been made can seem unstable, most of all where that element is among its competing phases.", "r²SCAN can give a metal moments that are too large, or that the real one lacks, and can choose the wrong order."], "structure": {"cell": {"a": 5.601, "b": 3.649, "c": 6.12, "beta": 90.61}, "sites": [["Cr", "1a", 0, 0, 0], ["Rh", "1a", 0.4943, 0, 0.0902], ["Rh", "1b", 0.493, 0.5, 0.4961], ["Rh", "1b", 0.9949, 0.5, 0.6008], ["As", "1a", 0.1903, 0, 0.3783], ["As", "1a", 0.7011, 0, 0.7073], ["As", "1b", 0.3054, 0.5, 0.8771], ["As", "1b", 0.7986, 0.5, 0.21]], "relaxed_in": "r²SCAN", "starting_structure": "a calculated one from the Open Quantum Materials Database"}, "values": {"log_moment_slope_with_log_volume": 2.0, "hydrostatic_bulk_modulus_GPa": 141}, "ground_state": {"method": "r²SCAN", "program": "dft", "energy_above_hull_meV_per_atom": 49, "magnetic_order": "antiferromagnetic"}, "notes_on_the_results": {"notes": ["With 2% less and more volume (steps of 0.02 in ln V), and the shape and atoms relaxed, in the same magnetic order, the pressure changes by +2.96 and −2.68 GPa, which is a bulk modulus of 141 GPa. Each 1% of volume changes a by 0.30%, b by 0.34% and c by 0.37%, and the angles too.", "The integral of the spin density's size, which is 0.44 μB per atom, changes by −4.13% when squeezed and by +3.87% when stretched, so d ln m/d ln V is 2.00."]}, "run_times": {"this_property": ["r²SCAN relaxation in a fixed cell, 7 runs (16 atoms, 336 k-points, spin-polarised): from 85 s (3 steps) to 4.7 min (6 steps) on 16 vCPUs (Intel Xeon), summing to 16 min."]}}